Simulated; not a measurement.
{"formula": "B5H11", "space_group": "P2_1/c", "property": "Bader charges", "method": {"name": "r²SCAN+rVV10, with Bader's analysis of the density", "program": "our DFT code", "known_error": "In our tests on over 100 crystals, our DFT code's and VASP's mean charges of an element differed by 0.01 e in the median, and by about 0.3 e at most, in perchlorates, where our DFT code's match a calculation with all the electrons."}, "notes": ["Sites are numbered by element in the order of the structure's list, and are given only where an element's atoms differ by 0.05 e or more.", "A Bader charge is not an oxidation state: in a salt it's usually smaller, and in an alloy it also counts how the atoms share the space.", "Our own script averages the atoms' charges, and gives any maximum of the density on a bond between two like atoms of a non-metal or metalloid to those atoms.", "The remaining notes are on the crystal's structure and ground state.", "In a crystal of molecules, the gap in r²SCAN+rVV10 was typically 35 to 45% narrower than by G₀W₀ in our tests."], "structure": {"cell": {"a": 6.767, "b": 8.157, "c": 11.714, "beta": 122.42}, "sites": [["B", "4e", -0.0112, 0.2138, 0.115], ["B", "4e", 0.1697, 0.1623, 0.2928], ["B", "4e", 0.2058, 0.0443, 0.1818], ["B", "4e", 0.4525, 0.1091, 0.3297], ["B", "4e", 0.4793, 0.1071, 0.1906], ["H", "4e", 0.0165, 0.1679, 0.5639], ["H", "4e", 0.0628, 0.2045, 0.7344], ["H", "4e", 0.1044, 0.1105, 0.3615], ["H", "4e", 0.1269, 0.1285, 0.0757], ["H", "4e", 0.1415, 0.5941, 0.6631], ["H", "4e", 0.2066, 0.6677, 0.4309], ["H", "4e", 0.3736, 0.2364, 0.3697], ["H", "4e", 0.3827, 0.5046, 0.2941], ["H", "4e", 0.4136, 0.6981, 0.1934], ["H", "4e", 0.4378, 0.2143, 0.1116], ["H", "4e", 0.4386, 0.5192, 0.0779]], "relaxed_in": "r²SCAN+rVV10", "starting_structure": "a calculated one from the Materials Project"}, "values": {"mean_charges_e": {"B": 1.33, "H": -0.61}, "charges_of_unlike_sites_e": {"B1": 1.71, "B2": 1.25, "B3": 0.88, "B4": 1.31, "B5": 1.52, "H1": -0.57, "H2": -0.65, "H3": -0.58, "H4": -0.57, "H5": -0.61, "H6": -0.61, "H7": -0.62, "H8": -0.62, "H9": -0.65, "H10": -0.61, "H11": -0.59}, "mean_basin_volumes_Å3": {"B": 4.8, "H": 10.1}}, "ground_state": {"method": "r²SCAN+rVV10", "program": "our DFT code", "energy_above_hull_meV_per_atom": 32, "magnetic_order": "none"}, "run_times": {"this_property": ["Our DFT code, r²SCAN+rVV10 single point with Bader charges (64 atoms, 72 k-points): 52 s on 16 vCPUs (AMD EPYC)."]}}